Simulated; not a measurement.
{"material": "AuIn₂ with Ni on 3 of 7 Au sites", "family": "alloyed compounds of solder joints and wire bonds", "design": {"compound": "AuIn2", "pad_additive": "Ni", "pad_percent": 50, "solder_additive": "none", "solder_percent": 10}, "formula": "Au4Ni3In14", "started_from": "a measured structure of the plain compound (Wyckoff, Crystal Structures, volume 1, 1963; Crystallography Open Database 9009001)", "space_group_of_that_start": "Fm-3m", "method": "r²SCAN, at 0 K, with the cell and atoms relaxed and without spin–orbit coupling", "check_against_measurements": {"summary": "For plain compounds the change of volume passed its check against diffraction, where differences between two missed by 1.6 percentage points (root mean square, 106 crystals), or 2.1 for those of Fe and Co (19). So did an additive's effect on it in alloys without Fe or Co, missing by 0.8 in 10 series. The heat was compared with calorimetry on 52 crystals, and on 11 additions, whose effects it missed by 3.7 kJ for each mole of atoms, against a bar of 2.5, and the energy above rivals is unchecked.", "properties": {"change of volume": {"bar": "missed, with an error in an additive's effect of 1.01 percentage points in alloys with Fe or Co, the only ones that missed, against a bar of 1 and 1.7 for predicting no change", "least_change_taken_as_resolved": "2.2 percentage points"}, "heat of reaction": {"bar": "missed, with an error in a change of 11 kJ for each mole of atoms, against a bar of 8 and 27 for predicting no change", "least_change_taken_as_resolved": "11.1 kJ/mol of atoms"}}}, "warnings": "The compound is in the lowest of the ordered structures that were tried, which isn't always the one that is known, and it may form only when hot or under pressure. Most measured compounds of Cu, Ni, Fe and Co give out more heat than is calculated, so a positive heat needn't mean that one doesn't form. The rivals are the elements and a list of binary compounds, calculated in the same way, with no solid solutions or ternary compounds. Phonons aren't tested.", "volume_change_on_forming_from_the_solid_elements_percent": -2.64, "heat_of_formation_kJ_per_mole_of_atoms": -25.57, "energy_above_its_rivals_kJ_per_mole_of_atoms": -0.26, "rivals_lowest_mixture_by_shares_of_the_atoms": {"AuIn2": 0.571, "Ni2In3": 0.143, "Ni3In7": 0.286}, "largest_move_of_an_atom_on_relaxing_angstrom": 0.17, "largest_strain_of_the_cells_shape_percent": 0.7, "passes_the_test_of_stability": true, "test_of_stability": "On relaxing, no atom moves by over 0.6 Å and the cell's shape strains by at most 12%. The crystal also lies at most 5 kJ for each mole of atoms above its rivals, or, if the compound without additives already lies above its own rivals, at most 5 kJ more than that.", "volume_cubic_angstrom_per_atom": 21.767, "density_g_per_cm3": 9.341, "structure_before_relaxing": {"cell_angstrom": [[7.8453, 0.0, 0.0], [-1.3076, 7.7356, 0.0], [-1.3076, -1.5471, 7.5793]], "symbols": ["Au", "In", "In", "Au", "In", "In", "Au", "In", "In", "Au", "In", "In", "Ni", "In", "In", "Ni", "In", "In", "Ni", "In", "In"], "fractional_positions": [[0.78571, 0.57143, 0.64286], [0.89286, 0.53571, 0.32143], [0.10714, 0.46429, 0.67857], [0.21429, 0.42857, 0.35714], [0.32143, 0.39286, 0.03571], [0.53571, 0.32143, 0.39286], [0.92857, 0.85714, 0.21429], [0.03571, 0.82143, 0.89286], [0.25, 0.75, 0.25], [0.07143, 0.14286, 0.78571], [0.17857, 0.10714, 0.46429], [0.39286, 0.03571, 0.82143], [0.5, 0.0, 0.5], [0.60714, 0.96429, 0.17857], [0.82143, 0.89286, 0.53571], [0.64286, 0.28571, 0.07143], [0.75, 0.25, 0.75], [0.96429, 0.17857, 0.10714], [0.35714, 0.71429, 0.92857], [0.46429, 0.67857, 0.60714], [0.67857, 0.60714, 0.96429]]}, "structure_after_relaxing": {"cell_angstrom": [[7.8548, 0.0288, -0.021], [-1.2808, 7.7217, 0.0204], [-1.3351, -1.5337, 7.5321]], "symbols": ["Au", "In", "In", "Au", "In", "In", "Au", "In", "In", "Au", "In", "In", "Ni", "In", "In", "Ni", "In", "In", "Ni", "In", "In"], "fractional_positions": [[0.78515, 0.5726, 0.64314], [0.87968, 0.52417, 0.30955], [0.12032, 0.47583, 0.69045], [0.21485, 0.4274, 0.35686], [0.33588, 0.39875, 0.03433], [0.53982, 0.30438, 0.3832], [0.93116, 0.85566, 0.2145], [0.05383, 0.81884, 0.89563], [0.27101, 0.75616, 0.24813], [0.06884, 0.14434, 0.7855], [0.19564, 0.09998, 0.46835], [0.40465, 0.03353, 0.82703], [0.5, -0.0, 0.5], [0.59535, 0.96647, 0.17297], [0.80436, 0.90002, 0.53165], [0.63924, 0.28433, 0.06992], [0.72899, 0.24384, 0.75187], [0.94617, 0.18116, 0.10437], [0.36076, 0.71567, 0.93008], [0.46018, 0.69562, 0.6168], [0.66412, 0.60125, 0.96567]]}, "additives_sites": "One ordered arrangement, the lowest that the learned potential PET-MAD found on relaxing candidates. It also gave the starting volume.", "unused_percentage": "Where the design's additive is \"none\", nothing is added, and the percentage beside it has no effect.", "run_times": ["search of arrangements with the learned potential PET-MAD (21 atoms): 32 s on 16 vCPUs (AMD EPYC).", "r²SCAN relaxation of the cell, 2 runs (21 atoms): 397 to 560 s each on 16 vCPUs (Intel Xeon).", "r²SCAN bands in the DFT code (21 atoms): 105 s on 16 vCPUs (Intel Xeon)."]}